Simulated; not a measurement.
{"formula": "Sr2PdZn2P3", "space_group": "P6_3/mmc", "property": "band gap", "method": {"name": "HSE06, without phonons or spin–orbit coupling", "program": "dft", "known_error": "In our tests HSE06 closed several narrow gaps, of up to 0.3 eV, and an optical one of 0.75 eV. A zero can also be false where the real crystal has a lower symmetry."}, "values": {"band_gap_eV": 0.0}, "structure": {"cell": {"a": 4.106, "c": 23.131}, "sites": [["Sr", "4e", 0, 0, 0.1533], ["Pd", "2c", "1/3", "2/3", 0.25], ["Zn", "4f", "1/3", "2/3", 0.5396], ["P", "2d", "1/3", "2/3", 0.75], ["P", "4f", "1/3", "2/3", 0.0686]], "relaxed_in": "r²SCAN", "starting_structure": "a calculated one, made by putting other elements into a structure from the Materials Project or the Crystallography Open Database and relaxing it with the learned potential PET-OMat"}, "ground_state": {"method": "r²SCAN", "program": "dft", "energy_above_hull_meV_per_atom": 3, "band_gap_eV": 0.0, "magnetic_order": "none"}, "run_times": {"this_property": ["HSE06 single point with band energies (16 atoms, 98 k-points, bands at 5 k-points): 67 s on 16 vCPUs (AMD EPYC)."]}}